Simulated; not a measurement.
{"formula": "Na2Cr(AsO4)(CO3)", "space_group": "P2_1/m", "property": "effective masses", "method": {"name": "r²SCAN+U without spin–orbit coupling or phonons, as the bare bands' conductivity masses, averaged over each edge's carriers at 300 K", "program": "The DFT code and BoltzTraP2 26.3.1"}, "notes": ["A carrier's mass is the harmonic mean over directions.", "The distance to the next band is the least at one k-point, among the states within 0.1 eV of the edge.", "The masses are averaged over magnetic domains.", "The moments are held in their order, which a real crystal may have lost at 300 K. Another order, even of nearly the same energy, can halve or double a heavy mass.", "Values are capped at 50 mₑ. A heavier mass is only rough, and the interpolation's noise can make it far too light.", "These masses can depend strongly on the U, and with the same U two codes differed by a quarter in one of our tests. Real carriers in such a crystal may hop as small polarons, which are left out.", "The remaining notes are on the crystal's structure and ground state.", "In our tests on oxides, the gap in r²SCAN with a U missed measured ones by 0.5 eV on average, and was about as often too wide as too narrow.", "r²SCAN+U can choose the wrong magnetic order, or give one to a crystal that really has none."], "caution": "Some of these results are doubtful; see the notes after them.", "values": {"electron_mass_mₑ": 2.2, "electron_masses_by_direction_mₑ": {"along b": 0.83, "at 7° from the normal to the bc plane": 9.6, "at 7° from c": 15}, "electron_density_of_states_mass_mₑ": 3.2, "effective_density_of_conduction_states_at_300_K_per_cm3": 1.5e+20, "distance_to_the_next_conduction_band_of_its_spin_eV": 0.08, "hole_mass_mₑ": 31, "hole_masses_by_direction_mₑ": {"along b": 18, "at 5° from a": 29, "at 5° from the normal to the ab plane": "over 50"}, "hole_density_of_states_mass_mₑ": 21, "effective_density_of_valence_states_at_300_K_per_cm3": 2.4e+21, "distance_to_the_next_valence_band_of_its_spin_eV": 0.0}, "structure": {"cell": {"a": 5.241, "b": 6.624, "c": 8.957, "beta": 91.69}, "sites": [["Na", "4f", 0.2326, 0.0037, 0.2763], ["Cr", "2e", 0.2112, 0.25, 0.8439], ["C", "2e", 0.2857, 0.25, 0.5786], ["As", "2e", 0.7125, 0.25, 0.0761], ["O", "2e", 0.0597, 0.25, 0.6362], ["O", "2e", 0.3242, 0.25, 0.4427], ["O", "2e", 0.3895, 0.25, 0.0462], ["O", "2e", 0.469, 0.25, 0.6816], ["O", "2e", 0.8528, 0.25, 0.9091], ["O", "4f", 0.1984, 0.5481, 0.8218]], "relaxed_in": "r²SCAN+U (U = 1 eV on Cr)", "starting_structure": "a calculated one from the Materials Project"}, "ground_state": {"method": "r²SCAN+U", "program": "dft", "energy_above_hull_meV_per_atom": 16, "magnetic_order": "antiferromagnetic"}, "notes_on_the_results": {"notes": ["Holes: 17.8 mₑ along b, 28.7 at 5° from a and 220 at 5° from the normal to the ab plane, with a harmonic mean of 31.4. Their density-of-states mass, with all bands and valleys, is 21.1 mₑ. At the edge's own wavevector, the next band of its spin lies 0.01 eV lower. Among the states within 0.1 eV of the edge, that vertical distance falls to zero.", "The magnetic cell is twice as large as the crystal's primitive cell. That folds the bands, so the next band can be the same one, brought from another wavevector."], "on_the_method": {"known_error": "We have no test on magnets or on bands as narrow as its holes', whose masses depend strongly on the functional and the U, and whose real carriers often hop as small polarons."}}, "run_times": {"this_property": ["r²SCAN+U single point with band energies, 5 runs (48 atoms, 72 k-points, spin-polarised): from 2.1 min (bands at 50 k-points) to 9.1 min (bands at 320 k-points) on 16 vCPUs (Intel Xeon), summing to 31 min.", "BoltzTraP2, band interpolation and Boltzmann transport (48 atoms, 20 bands, 585 irreducible k-points): 9 s on 4 vCPUs (AMD EPYC).", "Together these used 8.2 vCPU-hours."]}}